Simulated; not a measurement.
{"formula": "C5HN7", "space_group": "P2_1/c", "property": "spin–orbit splittings at the band edges", "method": {"name": "r²SCAN with spin–orbit coupling", "program": "dft", "known_error": "In our tests on 11 semiconductors with no atom heavier than tellurium, r²SCAN's split-off energies were typically 5% under the measured ones (in Carrier and Wei, arXiv:cond-mat/0403409), while its gaps are usually too narrow, and its spin splittings have had only one test against measurement (Sakano et al., arXiv:1205.3005)."}, "notes": ["The bands, and so the gap, were made self-consistent with spin–orbit coupling, with no atom moved.", "The crystal has an inversion, which with time reversal keeps every level twofold, so no band's spins are split.", "Coordinates of k are in the reciprocal axes of the conventional cell.", "The remaining notes are on the crystal's structure and ground state.", "In a crystal of molecules, the gap in r²SCAN+rVV10 was typically 35 to 45% narrower than by G₀W₀ in our tests."], "structure": {"cell": {"a": 7.218, "b": 12.68, "c": 9.223, "beta": 127.82}, "sites": [["C", "4e", 0.015, 0.244, 0.5029], ["C", "4e", 0.0144, 0.5772, 0.1615], ["C", "4e", 0.0764, 0.6796, 0.1494], ["C", "4e", 0.2026, 0.22, 0.6863], ["C", "4e", 0.263, 0.6704, 0.7269], ["H", "4e", 0.3751, 0.7128, 0.4292], ["N", "4e", 0.04, 0.5082, 0.8356], ["N", "4e", 0.1032, 0.6625, 0.547], ["N", "4e", 0.2538, 0.7372, 0.2952], ["N", "4e", 0.3575, 0.2008, 0.8368], ["N", "4e", 0.4317, 0.5157, 0.7734], ["N", "4e", 0.4331, 0.5982, 0.8455], ["N", "4e", 0.4527, 0.0623, 0.2271]], "relaxed_in": "r²SCAN+rVV10", "starting_structure": "a measured one from the Crystallography Open Database"}, "values": {"r²SCAN_gap_without_the_coupling_eV": 2.93, "r²SCAN_gap_with_the_coupling_eV": 2.93, "valence_top_at": "near k = (0.29, 0, 0.21)", "conduction_bottom_at": "zone-boundary point k = (0.5, 0, 0)", "valence_spin_splitting_meV": 0, "valence_spin_splitting_coefficient_α_eV_Å": 0, "conduction_spin_splitting_meV": 0, "conduction_spin_splitting_coefficient_α_eV_Å": 0}, "ground_state": {"method": "r²SCAN+rVV10", "program": "dft", "energy_above_hull_meV_per_atom": 446, "magnetic_order": "none"}, "notes_on_the_results": {"notes": ["Without the coupling, neither edge is a threefold level that lies clear of the other bands, so no split-off energy is given."]}, "run_times": {"this_property": ["r²SCAN single point, 2 runs (52 atoms): 10 s (20 k-points) and 21 s (60 k-points) on 16 vCPUs (Intel Xeon).", "r²SCAN single point with band energies, 3 runs (52 atoms, 20 k-points): from 12 s (bands at 59 k-points) to 28 s (bands at 30 k-points) on 16 vCPUs, summing to 59 s.", "r²SCAN+SOC single point with band energies (52 atoms, 20 k-points, with a search for the band edges over many further k-points): 21 s on 16 vCPUs (AMD EPYC).", "Together these used 30 vCPU-minutes."]}}